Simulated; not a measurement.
{"material": "amorphous Nb₀.₆Ga₀.₄O₂.₁ on 4H-SiC", "family": "amorphous insulators on GaN and silicon carbide", "design": {"channel": "4H-SiC", "host": "Nb", "guest": "Ga", "share": 0.4, "nitrogen": 0}, "what": "one periodic stack of amorphous Nb₀.₆Ga₀.₄O₂.₁ and 4H-SiC(0001), with two interfaces", "formula": "Ga13Nb19C120H24O79Si120", "method": "Quenched from the melt with the learned potential PET-MAD, and partly relaxed in r²SCAN with the channel's inner planes held. The barriers use this stack's line-up, HSE06 edges for the channel, and dielectric-dependent PBE0 edges for the vibrating glass. The channel is two mirrored halves, whose backs are capped with hydrogen and face each other across a gap.", "check_against_measurements": {"summary": "Barriers for holes were compared with 18 photoemission values from three groups, mostly of simple oxides on GaN. A change of insulator within one group's values was 0.63 eV off, against 1.03 eV for predicting no change, but among the metal oxides alone it was hardly better than predicting no change. Barriers for electrons failed the same check (1.6 eV off, no better than no change), and oxynitrides, the interface's own dipole and the other properties are unchecked.", "properties": {"barrier for holes": {"bar": "missed, with an error in a change of 0.63 eV, where 0.5 was allowed and predicting no change gives 1.03", "least_change_taken_as_resolved": "0.65 eV"}}, "failed": {"barrier for electrons": "an error in a change of 1.63 eV, against a bar of 0.50 and 1.60 for predicting no change"}}, "known_limit": "Against 12 measured cases on GaN and SiC, ten of this method's conduction edges were within about 0.8 eV, as often high as low. MgO's was about 3 eV too low, and that of an oxide of Al and Ti 1.5 eV too high. So a change in the barrier for electrons between insulators was no better than predicting none.", "caveats": ["By our own rule, a cell is partly crystallised if its cations' strongest Bragg peak is over half a perfect crystal's. Glassy ones have 0.15 to 0.4 of it, and some lie between.", "The hybrid's gaps of these glasses can miss those of real films by about 2 eV either way. Silica's is 9.9 eV against a measured 8.9 (Afanas'ev and Stesmans, 2000), and MgO's barriers on GaN are 2.3 eV for holes and 0.1 for electrons, against a measured 1.2 and 2.8 (Supardan and colleagues, 2019)."], "quench_ps": 13.8, "partly_crystallised": false, "strongest_bragg_peak_of_the_cations": 0.35, "barriers_ev": {"electrons": 0.459, "holes": 1.957}, "r2scan_gap_at_one_k_point_ev": 0.661, "largest_force_left_ev_angstrom": 0.352, "structure_from_learned_potential": {"lattice_angstrom": [[9.228, 5.328, 0.0], [-9.228, 5.328, 0.0], [0.0, 0.0, 50.071]], "sites_fractional": [["Si", 0.0023, 0.5042, 0.5469], ["Si", 0.1704, 0.8368, 0.5465], ["Si", 0.9978, 0.0023, 0.547], ["Si", 0.1638, 0.3368, 0.5479], ["Si", 0.3366, 0.6729, 0.5473], ["Si", 0.3338, 0.1702, 0.547], ["Si", 0.5009, 0.5001, 0.5476], ["Si", 0.6668, 0.8367, 0.5471], ["Si", 0.5045, 0.0051, 0.5449], ["Si", 0.6663, 0.3347, 0.5472], ["Si", 0.8346, 0.6701, 0.5481], ["Si", 0.8348, 0.1698, 0.5461], ["C", 0.1689, 0.6699, 0.5345], ["C", 0.3352, 0.004, 0.5343], ["C", 0.1665, 0.1699, 0.5355], ["C", 0.3342, 0.503, 0.536], ["C", 0.5017, 0.8364, 0.5341], ["C", 0.5004, 0.335, 0.5345], ["C", 0.6664, 0.6689, 0.5355], ["C", 0.8325, 0.0017, 0.5342], ["C", 0.6696, 0.1711, 0.5339], ["C", 0.8337, 0.5022, 0.5353], ["C", 0.0025, 0.8367, 0.5352], ["C", 0.9999, 0.3368, 0.5342], ["Si", 0.167, 0.6671, 0.4969], ["Si", 0.3334, 0.0007, 0.4967], ["Si", 0.1665, 0.1673, 0.4973], ["Si", 0.3334, 0.5004, 0.4975], ["Si", 0.5003, 0.8335, 0.4966], ["Si", 0.5001, 0.3336, 0.4969], ["Si", 0.6665, 0.6669, 0.4974], ["Si", 0.833, 0.0, 0.4968], ["Si", 0.6674, 0.1678, 0.4965], ["Si", 0.8332, 0.5002, 0.4973], ["Si", 0.0003, 0.8338, 0.4972], ["Si", 0.9999, 0.3339, 0.4968], ["C", 0.1667, 0.5, 0.4846], ["C", 0.3333, 0.8333, 0.4846], ["C", 0.1667, 1.0, 0.4846], ["C", 0.3333, 0.3333, 0.4846], ["C", 0.5, 0.6667, 0.4846], ["C", 0.5, 0.1667, 0.4846], ["C", 0.6667, 0.5, 0.4846], ["C", 0.8333, 0.8333, 0.4846], ["C", 0.6667, 1.0, 0.4846], ["C", 0.8333, 0.3333, 0.4846], ["C", 0.0, 0.6667, 0.4846], ["C", 0.0, 0.1667, 0.4846], ["Si", 0.1667, 0.5, 0.4467], ["Si", 0.3333, 0.8333, 0.4467], ["Si", 0.1667, 1.0, 0.4467], ["Si", 0.3333, 0.3333, 0.4467], ["Si", 0.5, 0.6667, 0.4467], ["Si", 0.5, 0.1667, 0.4467], ["Si", 0.6667, 0.5, 0.4467], ["Si", 0.8333, 0.8333, 0.4467], ["Si", 0.6667, 1.0, 0.4467], ["Si", 0.8333, 0.3333, 0.4467], ["Si", 0.0, 0.6667, 0.4467], ["Si", 0.0, 0.1667, 0.4467], ["C", 0.1667, 0.6667, 0.4341], ["C", 0.3333, 0.0, 0.4341], ["C", 0.1667, 0.1667, 0.4341], ["C", 0.3333, 0.5, 0.4341], ["C", 0.5, 0.8333, 0.4341], ["C", 0.5, 0.3333, 0.4341], ["C", 0.6667, 0.6667, 0.4341], ["C", 0.8333, 0.0, 0.4341], ["C", 0.6667, 0.1667, 0.4341], ["C", 0.8333, 0.5, 0.4341], ["C", 0.0, 0.8333, 0.4341], ["C", 0.0, 0.3333, 0.4341], ["Si", 0.1667, 0.6667, 0.3964], ["Si", 0.3333, 0.0, 0.3964], ["Si", 0.1667, 0.1667, 0.3964], ["Si", 0.3333, 0.5, 0.3964], ["Si", 0.5, 0.8333, 0.3964], ["Si", 0.5, 0.3333, 0.3964], ["Si", 0.6667, 0.6667, 0.3964], ["Si", 0.8333, 0.0, 0.3964], ["Si", 0.6667, 0.1667, 0.3964], ["Si", 0.8333, 0.5, 0.3964], ["Si", 0.0, 0.8333, 0.3964], ["Si", 0.0, 0.3333, 0.3964], ["C", 1.0, 0.5, 0.384], ["C", 0.1667, 0.8333, 0.384], ["C", 0.0, 0.0, 0.384], ["C", 0.1667, 0.3333, 0.384], ["C", 0.3333, 0.6667, 0.384], ["C", 0.3333, 0.1667, 0.384], ["C", 0.5, 0.5, 0.384], ["C", 0.6667, 0.8333, 0.384], ["C", 0.5, 1.0, 0.384], ["C", 0.6667, 0.3333, 0.384], ["C", 0.8333, 0.6667, 0.384], ["C", 0.8333, 0.1667, 0.384], ["Si", 1.0, 0.5, 0.3462], ["Si", 0.1667, 0.8333, 0.3462], ["Si", 0.0, 0.0, 0.3462], ["Si", 0.1667, 0.3333, 0.3462], ["Si", 0.3333, 0.6667, 0.3462], ["Si", 0.3333, 0.1667, 0.3462], ["Si", 0.5, 0.5, 0.3462], ["Si", 0.6667, 0.8333, 0.3462], ["Si", 0.5, 1.0, 0.3462], ["Si", 0.6667, 0.3333, 0.3462], ["Si", 0.8333, 0.6667, 0.3462], ["Si", 0.8333, 0.1667, 0.3462], ["C", 0.1667, 0.6667, 0.3336], ["C", 0.3333, 0.0, 0.3336], ["C", 0.1667, 0.1667, 0.3336], ["C", 0.3333, 0.5, 0.3336], ["C", 0.5, 0.8333, 0.3336], ["C", 0.5, 0.3333, 0.3336], ["C", 0.6667, 0.6667, 0.3336], ["C", 0.8333, 0.0, 0.3336], ["C", 0.6667, 0.1667, 0.3336], ["C", 0.8333, 0.5, 0.3336], ["C", 0.0, 0.8333, 0.3336], ["C", 0.0, 0.3333, 0.3336], ["H", 0.1667, 0.6667, 0.3122], ["H", 0.3333, 0.0, 0.3122], ["H", 0.1667, 0.1667, 0.3122], ["H", 0.3333, 0.5, 0.3122], ["H", 0.5, 0.8333, 0.3122], ["H", 0.5, 0.3333, 0.3122], ["H", 0.6667, 0.6667, 0.3122], ["H", 0.8333, 0.0, 0.3122], ["H", 0.6667, 0.1667, 0.3122], ["H", 0.8333, 0.5, 0.3122], ["H", 0.0, 0.8333, 0.3122], ["H", 0.0, 0.3333, 0.3122], ["Si", 0.9954, 0.5001, 0.9992], ["Si", 0.1657, 0.8376, 0.0001], ["Si", 0.9997, 0.0006, 0.0009], ["Si", 0.1661, 0.3355, 0.9988], ["Si", 0.3332, 0.6691, 0.9996], ["Si", 0.3344, 0.171, 0.9995], ["Si", 0.4997, 0.501, 1.0], ["Si", 0.668, 0.8348, 0.9996], ["Si", 0.4974, 0.0026, 0.9997], ["Si", 0.667, 0.3366, 0.0], ["Si", 0.8327, 0.6685, 0.001], ["Si", 0.8304, 0.1634, 0.9986], ["C", 0.165, 0.6681, 0.0114], ["C", 0.332, 0.0029, 0.0126], ["C", 0.167, 0.1689, 0.0121], ["C", 0.3331, 0.5023, 0.0121], ["C", 0.5003, 0.836, 0.0118], ["C", 0.4996, 0.3349, 0.0125], ["C", 0.6654, 0.6676, 0.0127], ["C", 0.833, 0.0004, 0.0128], ["C", 0.6658, 0.1681, 0.0117], ["C", 0.8323, 0.5018, 0.0131], ["C", 0.9994, 0.8341, 0.0131], ["C", 0.9978, 0.3337, 0.0113], ["Si", 0.1662, 0.6667, 0.0498], ["Si", 0.3331, 0.0007, 0.0502], ["Si", 0.1669, 0.1673, 0.05], ["Si", 0.3332, 0.5004, 0.05], ["Si", 0.5002, 0.8339, 0.0499], ["Si", 0.4998, 0.3335, 0.0502], ["Si", 0.6664, 0.6668, 0.0503], ["Si", 0.8332, 0.0002, 0.0503], ["Si", 0.6667, 0.1669, 0.0498], ["Si", 0.8331, 0.5001, 0.0504], ["Si", 1.0, 0.8334, 0.0506], ["Si", 0.9995, 0.3332, 0.0495], ["C", 0.1667, 0.5, 0.0627], ["C", 0.3333, 0.8333, 0.0627], ["C", 0.1667, 1.0, 0.0627], ["C", 0.3333, 0.3333, 0.0627], ["C", 0.5, 0.6667, 0.0627], ["C", 0.5, 0.1667, 0.0627], ["C", 0.6667, 0.5, 0.0627], ["C", 0.8333, 0.8333, 0.0627], ["C", 0.6667, 1.0, 0.0627], ["C", 0.8333, 0.3333, 0.0627], ["C", 0.0, 0.6667, 0.0627], ["C", 0.0, 0.1667, 0.0627], ["Si", 0.1667, 0.5, 0.1006], ["Si", 0.3333, 0.8333, 0.1006], ["Si", 0.1667, 1.0, 0.1006], ["Si", 0.3333, 0.3333, 0.1006], ["Si", 0.5, 0.6667, 0.1006], ["Si", 0.5, 0.1667, 0.1006], ["Si", 0.6667, 0.5, 0.1006], ["Si", 0.8333, 0.8333, 0.1006], ["Si", 0.6667, 1.0, 0.1006], ["Si", 0.8333, 0.3333, 0.1006], ["Si", 0.0, 0.6667, 0.1006], ["Si", 0.0, 0.1667, 0.1006], ["C", 0.1667, 0.6667, 0.1132], ["C", 0.3333, 0.0, 0.1132], ["C", 0.1667, 0.1667, 0.1132], ["C", 0.3333, 0.5, 0.1132], ["C", 0.5, 0.8333, 0.1132], ["C", 0.5, 0.3333, 0.1132], ["C", 0.6667, 0.6667, 0.1132], ["C", 0.8333, 0.0, 0.1132], ["C", 0.6667, 0.1667, 0.1132], ["C", 0.8333, 0.5, 0.1132], ["C", 0.0, 0.8333, 0.1132], ["C", 0.0, 0.3333, 0.1132], ["Si", 0.1667, 0.6667, 0.1509], ["Si", 0.3333, 0.0, 0.1509], ["Si", 0.1667, 0.1667, 0.1509], ["Si", 0.3333, 0.5, 0.1509], ["Si", 0.5, 0.8333, 0.1509], ["Si", 0.5, 0.3333, 0.1509], ["Si", 0.6667, 0.6667, 0.1509], ["Si", 0.8333, 0.0, 0.1509], ["Si", 0.6667, 0.1667, 0.1509], ["Si", 0.8333, 0.5, 0.1509], ["Si", 0.0, 0.8333, 0.1509], ["Si", 0.0, 0.3333, 0.1509], ["C", 1.0, 0.5, 0.1633], ["C", 0.1667, 0.8333, 0.1633], ["C", 0.0, 0.0, 0.1633], ["C", 0.1667, 0.3333, 0.1633], ["C", 0.3333, 0.6667, 0.1633], ["C", 0.3333, 0.1667, 0.1633], ["C", 0.5, 0.5, 0.1633], ["C", 0.6667, 0.8333, 0.1633], ["C", 0.5, 1.0, 0.1633], ["C", 0.6667, 0.3333, 0.1633], ["C", 0.8333, 0.6667, 0.1633], ["C", 0.8333, 0.1667, 0.1633], ["Si", 1.0, 0.5, 0.2011], ["Si", 0.1667, 0.8333, 0.2011], ["Si", 0.0, 0.0, 0.2011], ["Si", 0.1667, 0.3333, 0.2011], ["Si", 0.3333, 0.6667, 0.2011], ["Si", 0.3333, 0.1667, 0.2011], ["Si", 0.5, 0.5, 0.2011], ["Si", 0.6667, 0.8333, 0.2011], ["Si", 0.5, 1.0, 0.2011], ["Si", 0.6667, 0.3333, 0.2011], ["Si", 0.8333, 0.6667, 0.2011], ["Si", 0.8333, 0.1667, 0.2011], ["C", 0.1667, 0.6667, 0.2137], ["C", 0.3333, 0.0, 0.2137], ["C", 0.1667, 0.1667, 0.2137], ["C", 0.3333, 0.5, 0.2137], ["C", 0.5, 0.8333, 0.2137], ["C", 0.5, 0.3333, 0.2137], ["C", 0.6667, 0.6667, 0.2137], ["C", 0.8333, 0.0, 0.2137], ["C", 0.6667, 0.1667, 0.2137], ["C", 0.8333, 0.5, 0.2137], ["C", 0.0, 0.8333, 0.2137], ["C", 0.0, 0.3333, 0.2137], ["H", 0.1667, 0.6667, 0.2351], ["H", 0.3333, 0.0, 0.2351], ["H", 0.1667, 0.1667, 0.2351], ["H", 0.3333, 0.5, 0.2351], ["H", 0.5, 0.8333, 0.2351], ["H", 0.5, 0.3333, 0.2351], ["H", 0.6667, 0.6667, 0.2351], ["H", 0.8333, 0.0, 0.2351], ["H", 0.6667, 0.1667, 0.2351], ["H", 0.8333, 0.5, 0.2351], ["H", 0.0, 0.8333, 0.2351], ["H", 0.0, 0.3333, 0.2351], ["O", 0.6937, 0.3646, 0.6824], ["O", 0.1701, 0.983, 0.9233], ["Ga", 0.536, 0.8732, 0.8681], ["Nb", 0.8523, 0.0031, 0.6073], ["O", 0.1947, 0.4332, 0.7395], ["Ga", 0.149, 0.3163, 0.9315], ["O", 0.6045, 0.0087, 0.7881], ["O", 0.2412, 0.3862, 0.6839], ["O", 0.5692, 0.2795, 0.8705], ["O", 0.0053, 0.5013, 0.7086], ["O", 0.6031, 0.0205, 0.8929], ["Nb", 0.3847, 0.0248, 0.656], ["O", 0.154, 0.5351, 0.6233], ["O", 0.6524, 0.32, 0.5801], ["O", 0.5667, 0.5449, 0.6802], ["O", 0.8202, 0.1423, 0.9666], ["O", 0.9749, 0.0012, 0.5794], ["O", 0.6929, 0.5151, 0.6247], ["O", 0.4774, 0.004, 0.9672], ["Nb", 0.1673, 0.5197, 0.7699], ["O", 0.5334, 0.0743, 0.6797], ["O", 0.8363, 0.6735, 0.9678], ["O", 0.9646, 0.6682, 0.9243], ["O", 0.4626, 0.9339, 0.841], ["O", 0.2573, 0.6686, 0.6923], ["Ga", 0.6827, 0.1865, 0.6029], ["O", 0.4267, 0.0285, 0.7318], ["Ga", 0.1791, 0.4854, 0.7061], ["Nb", 0.6585, 0.7204, 0.8264], ["Nb", 0.6934, 0.2197, 0.887], ["O", 0.3208, 0.9737, 0.7871], ["O", 0.5251, 0.5112, 0.869], ["O", 0.8368, 0.6738, 0.5797], ["Ga", 0.2979, 0.8863, 0.7557], ["O", 0.3385, 0.8578, 0.9219], ["O", 0.2899, 0.714, 0.7634], ["O", 0.2031, 0.5092, 0.9184], ["Nb", 0.742, 0.5448, 0.6918], ["Nb", 0.4911, 0.0342, 0.8088], ["O", 0.4809, 0.1894, 0.9235], ["O", 0.672, 0.0116, 0.6189], ["O", 0.3487, 0.1808, 0.9663], ["Nb", 0.3564, 0.0216, 0.9405], ["O", 0.4071, 0.3777, 0.6359], ["Ga", 0.8567, 0.6928, 0.6158], ["Ga", 0.6636, 0.6767, 0.9456], ["O", 0.9787, 0.4843, 0.7664], ["O", 0.3961, 0.7006, 0.885], ["Nb", 0.0063, 0.8429, 0.9403], ["O", 0.1455, 0.8111, 0.7295], ["Ga", 0.3551, 0.0162, 0.5953], ["O", 0.1935, 0.8441, 0.5797], ["O", 0.9306, 0.6816, 0.6804], ["O", 0.2245, 0.8766, 0.6721], ["Nb", 0.3504, 0.689, 0.9292], ["Nb", 0.4981, 0.8196, 0.6073], ["Ga", 0.3095, 0.4547, 0.8261], ["O", 0.3518, 0.6968, 0.5801], ["Nb", 0.3944, 0.3625, 0.6758], ["O", 0.6999, 0.5544, 0.828], ["Ga", 0.1275, 0.6766, 0.6049], ["O", 0.8128, 0.3532, 0.9164], ["O", 0.3596, 0.8912, 0.623], ["O", 0.813, 0.2541, 0.8616], ["O", 0.3816, 0.3296, 0.8257], ["O", 0.3355, 0.3587, 0.917], ["O", 0.4614, 0.6301, 0.8166], ["O", 0.6769, 0.8321, 0.967], ["O", 0.9731, 0.4992, 0.9666], ["O", 0.3392, 0.1664, 0.5802], ["O", 0.5018, 0.4805, 0.5804], ["Ga", 0.8719, 0.0338, 0.9457], ["O", 0.6745, 0.3522, 0.9674], ["O", 0.5117, 0.0137, 0.5781], ["O", 0.3276, 0.1569, 0.6625], ["O", 0.1451, 0.3406, 0.58], ["O", 0.7163, 0.2624, 0.7323], ["O", 0.8391, 0.8493, 0.9282], ["O", 0.3332, 0.6768, 0.9667], ["O", 0.9956, 0.9904, 0.9681], ["O", 0.5106, 0.6644, 0.9244], ["O", 0.6625, 0.8484, 0.5803], ["O", 0.6754, 0.8401, 0.8553], ["O", 0.0203, 0.5152, 0.5796], ["O", 0.761, 0.8236, 0.8001], ["Nb", 0.528, 0.3787, 0.6093], ["Nb", 0.3802, 0.5077, 0.8871], ["O", 0.9891, 0.1608, 0.9205], ["O", 0.6627, 0.5099, 0.9283], ["O", 0.8328, 0.8487, 0.6257], ["O", 0.5019, 0.1711, 0.6209], ["O", 0.2429, 0.4281, 0.8609], ["Nb", 0.8255, 0.4823, 0.9413], ["Ga", 0.8697, 0.4454, 0.7372], ["Ga", 0.4746, 0.352, 0.9408], ["O", 0.5092, 0.5034, 0.9671], ["O", 0.5828, 0.2445, 0.8149], ["O", 0.0292, 0.7272, 0.6264], ["O", 0.8331, 0.1707, 0.5792], ["O", 0.1643, 0.8572, 0.9672], ["Nb", 0.56, 0.3693, 0.8382], ["O", 0.7747, 0.5465, 0.7277], ["O", 0.8471, 0.3297, 0.6197], ["O", 0.1762, 0.3412, 0.967], ["Nb", 0.0261, 0.3613, 0.6083], ["Nb", 0.1151, 0.7208, 0.6977], ["Nb", 0.5498, 0.1866, 0.7128], ["O", 0.4972, 0.7012, 0.6299], ["O", 0.9901, 0.1751, 0.6237], ["O", 0.4459, 0.289, 0.7076], ["O", 0.1809, 0.4297, 0.7999]]}, "structure_after_r2scan": {"lattice_angstrom": [[9.228, 5.328, 0.0], [-9.228, 5.328, 0.0], [0.0, 0.0, 50.071]], "sites_fractional": [["Si", 0.0015, 0.5017, 0.5468], ["Si", 0.1703, 0.8352, 0.5467], ["Si", 0.9979, 0.9999, 0.5471], ["Si", 0.1633, 0.334, 0.5482], ["Si", 0.3359, 0.6692, 0.5472], ["Si", 0.3339, 0.1677, 0.5473], ["Si", 0.4998, 0.4958, 0.5482], ["Si", 0.6672, 0.8335, 0.5469], ["Si", 0.5034, 0.0014, 0.5453], ["Si", 0.6664, 0.3328, 0.5473], ["Si", 0.835, 0.667, 0.5488], ["Si", 0.8345, 0.1675, 0.5464], ["C", 0.1685, 0.6679, 0.5347], ["C", 0.3352, 0.0019, 0.5345], ["C", 0.1665, 0.1677, 0.5358], ["C", 0.3341, 0.5, 0.5361], ["C", 0.5017, 0.8337, 0.5342], ["C", 0.5002, 0.3325, 0.5346], ["C", 0.6664, 0.6655, 0.536], ["C", 0.8327, 0.9999, 0.5343], ["C", 0.6688, 0.1682, 0.5343], ["C", 0.8337, 0.5005, 0.5353], ["C", 0.0018, 0.8343, 0.5355], ["C", 0.9995, 0.3344, 0.5344], ["Si", 0.1669, 0.6667, 0.4969], ["Si", 0.3334, 0.0004, 0.4968], ["Si", 0.1666, 0.1669, 0.4974], ["Si", 0.3334, 0.4998, 0.4976], ["Si", 0.5003, 0.8331, 0.4967], ["Si", 0.4999, 0.3332, 0.497], ["Si", 0.6663, 0.666, 0.4976], ["Si", 0.8329, 0.9998, 0.4968], ["Si", 0.6673, 0.1672, 0.4967], ["Si", 0.8331, 0.4999, 0.4973], ["Si", 0.0001, 0.8332, 0.4973], ["Si", 0.9997, 0.3334, 0.4969], ["C", 0.1667, 0.5, 0.4846], ["C", 0.3333, 0.8333, 0.4846], ["C", 0.1667, 1.0, 0.4846], ["C", 0.3333, 0.3333, 0.4846], ["C", 0.5, 0.6667, 0.4846], ["C", 0.5, 0.1667, 0.4846], ["C", 0.6667, 0.5, 0.4846], ["C", 0.8333, 0.8333, 0.4846], ["C", 0.6667, 1.0, 0.4846], ["C", 0.8333, 0.3333, 0.4846], ["C", 0.0, 0.6667, 0.4846], ["C", 0.0, 0.1667, 0.4846], ["Si", 0.1667, 0.5, 0.4467], ["Si", 0.3333, 0.8333, 0.4467], ["Si", 0.1667, 1.0, 0.4467], ["Si", 0.3333, 0.3333, 0.4467], ["Si", 0.5, 0.6667, 0.4467], ["Si", 0.5, 0.1667, 0.4467], ["Si", 0.6667, 0.5, 0.4467], ["Si", 0.8333, 0.8333, 0.4467], ["Si", 0.6667, 1.0, 0.4467], ["Si", 0.8333, 0.3333, 0.4467], ["Si", 0.0, 0.6667, 0.4467], ["Si", 0.0, 0.1667, 0.4467], ["C", 0.1667, 0.6667, 0.4341], ["C", 0.3333, 0.0, 0.4341], ["C", 0.1667, 0.1667, 0.4341], ["C", 0.3333, 0.5, 0.4341], ["C", 0.5, 0.8333, 0.4341], ["C", 0.5, 0.3333, 0.4341], ["C", 0.6667, 0.6667, 0.4341], ["C", 0.8333, 0.0, 0.4341], ["C", 0.6667, 0.1667, 0.4341], ["C", 0.8333, 0.5, 0.4341], ["C", 0.0, 0.8333, 0.4341], ["C", 0.0, 0.3333, 0.4341], ["Si", 0.1667, 0.6667, 0.3964], ["Si", 0.3333, 0.0, 0.3964], ["Si", 0.1667, 0.1667, 0.3964], ["Si", 0.3333, 0.5, 0.3964], ["Si", 0.5, 0.8333, 0.3964], ["Si", 0.5, 0.3333, 0.3964], ["Si", 0.6667, 0.6667, 0.3964], ["Si", 0.8333, 0.0, 0.3964], ["Si", 0.6667, 0.1667, 0.3964], ["Si", 0.8333, 0.5, 0.3964], ["Si", 0.0, 0.8333, 0.3964], ["Si", 0.0, 0.3333, 0.3964], ["C", 1.0, 0.5, 0.384], ["C", 0.1667, 0.8333, 0.384], ["C", 0.0, 0.0, 0.384], ["C", 0.1667, 0.3333, 0.384], ["C", 0.3333, 0.6667, 0.384], ["C", 0.3333, 0.1667, 0.384], ["C", 0.5, 0.5, 0.384], ["C", 0.6667, 0.8333, 0.384], ["C", 0.5, 1.0, 0.384], ["C", 0.6667, 0.3333, 0.384], ["C", 0.8333, 0.6667, 0.384], ["C", 0.8333, 0.1667, 0.384], ["Si", 1.0, 0.5, 0.3462], ["Si", 0.1667, 0.8333, 0.3462], ["Si", 0.0, 0.0, 0.3462], ["Si", 0.1667, 0.3333, 0.3462], ["Si", 0.3333, 0.6667, 0.3462], ["Si", 0.3333, 0.1667, 0.3462], ["Si", 0.5, 0.5, 0.3462], ["Si", 0.6667, 0.8333, 0.3462], ["Si", 0.5, 1.0, 0.3462], ["Si", 0.6667, 0.3333, 0.3462], ["Si", 0.8333, 0.6667, 0.3462], ["Si", 0.8333, 0.1667, 0.3462], ["C", 0.1667, 0.6667, 0.3336], ["C", 0.3333, 0.0, 0.3336], ["C", 0.1667, 0.1667, 0.3336], ["C", 0.3333, 0.5, 0.3336], ["C", 0.5, 0.8333, 0.3336], ["C", 0.5, 0.3333, 0.3336], ["C", 0.6667, 0.6667, 0.3336], ["C", 0.8333, 0.0, 0.3336], ["C", 0.6667, 0.1667, 0.3336], ["C", 0.8333, 0.5, 0.3336], ["C", 0.0, 0.8333, 0.3336], ["C", 0.0, 0.3333, 0.3336], ["H", 0.1667, 0.6667, 0.3122], ["H", 0.3333, 0.0, 0.3122], ["H", 0.1667, 0.1667, 0.3122], ["H", 0.3333, 0.5, 0.3122], ["H", 0.5, 0.8333, 0.3122], ["H", 0.5, 0.3333, 0.3122], ["H", 0.6667, 0.6667, 0.3122], ["H", 0.8333, 0.0, 0.3122], ["H", 0.6667, 0.1667, 0.3122], ["H", 0.8333, 0.5, 0.3122], ["H", 0.0, 0.8333, 0.3122], ["H", 0.0, 0.3333, 0.3122], ["Si", 0.995, 0.4968, 0.9995], ["Si", 0.1665, 0.8357, 0.0003], ["Si", 0.0005, 0.9983, 0.001], ["Si", 0.1663, 0.333, 0.9991], ["Si", 0.3341, 0.6669, 0.9994], ["Si", 0.3349, 0.1684, 0.9998], ["Si", 0.5006, 0.4991, 0.0005], ["Si", 0.6691, 0.8333, 0.9998], ["Si", 0.4979, 0.0003, 0.0], ["Si", 0.6671, 0.3344, 0.0002], ["Si", 0.8335, 0.6663, 0.0011], ["Si", 0.8312, 0.1613, 0.999], ["C", 0.1656, 0.666, 0.0111], ["C", 0.3324, 0.0007, 0.0128], ["C", 0.1674, 0.1668, 0.0122], ["C", 0.3335, 0.5005, 0.012], ["C", 0.5009, 0.8339, 0.0117], ["C", 0.5, 0.333, 0.0128], ["C", 0.6664, 0.6662, 0.0128], ["C", 0.834, 0.9986, 0.013], ["C", 0.6664, 0.1664, 0.0119], ["C", 0.8326, 0.4999, 0.0132], ["C", 0.0001, 0.8322, 0.0132], ["C", 0.9983, 0.3317, 0.0116], ["Si", 0.1663, 0.6662, 0.0497], ["Si", 0.333, 0.0003, 0.0503], ["Si", 0.1669, 0.1668, 0.05], ["Si", 0.3333, 0.5001, 0.0499], ["Si", 0.5003, 0.8334, 0.0498], ["Si", 0.4998, 0.333, 0.0503], ["Si", 0.6665, 0.6666, 0.0503], ["Si", 0.8334, 0.9998, 0.0503], ["Si", 0.6667, 0.1667, 0.0498], ["Si", 0.8331, 0.4997, 0.0504], ["Si", 0.0, 0.8331, 0.0506], ["Si", 0.9994, 0.3328, 0.0496], ["C", 0.1667, 0.5, 0.0627], ["C", 0.3333, 0.8333, 0.0627], ["C", 0.1667, 1.0, 0.0627], ["C", 0.3333, 0.3333, 0.0627], ["C", 0.5, 0.6667, 0.0627], ["C", 0.5, 0.1667, 0.0627], ["C", 0.6667, 0.5, 0.0627], ["C", 0.8333, 0.8333, 0.0627], ["C", 0.6667, 1.0, 0.0627], ["C", 0.8333, 0.3333, 0.0627], ["C", 0.0, 0.6667, 0.0627], ["C", 0.0, 0.1667, 0.0627], ["Si", 0.1667, 0.5, 0.1006], ["Si", 0.3333, 0.8333, 0.1006], ["Si", 0.1667, 1.0, 0.1006], ["Si", 0.3333, 0.3333, 0.1006], ["Si", 0.5, 0.6667, 0.1006], ["Si", 0.5, 0.1667, 0.1006], ["Si", 0.6667, 0.5, 0.1006], ["Si", 0.8333, 0.8333, 0.1006], ["Si", 0.6667, 1.0, 0.1006], ["Si", 0.8333, 0.3333, 0.1006], ["Si", 0.0, 0.6667, 0.1006], ["Si", 0.0, 0.1667, 0.1006], ["C", 0.1667, 0.6667, 0.1132], ["C", 0.3333, 0.0, 0.1132], ["C", 0.1667, 0.1667, 0.1132], ["C", 0.3333, 0.5, 0.1132], ["C", 0.5, 0.8333, 0.1132], ["C", 0.5, 0.3333, 0.1132], ["C", 0.6667, 0.6667, 0.1132], ["C", 0.8333, 0.0, 0.1132], ["C", 0.6667, 0.1667, 0.1132], ["C", 0.8333, 0.5, 0.1132], ["C", 0.0, 0.8333, 0.1132], ["C", 0.0, 0.3333, 0.1132], ["Si", 0.1667, 0.6667, 0.1509], ["Si", 0.3333, 0.0, 0.1509], ["Si", 0.1667, 0.1667, 0.1509], ["Si", 0.3333, 0.5, 0.1509], ["Si", 0.5, 0.8333, 0.1509], ["Si", 0.5, 0.3333, 0.1509], ["Si", 0.6667, 0.6667, 0.1509], ["Si", 0.8333, 0.0, 0.1509], ["Si", 0.6667, 0.1667, 0.1509], ["Si", 0.8333, 0.5, 0.1509], ["Si", 0.0, 0.8333, 0.1509], ["Si", 0.0, 0.3333, 0.1509], ["C", 1.0, 0.5, 0.1633], ["C", 0.1667, 0.8333, 0.1633], ["C", 0.0, 0.0, 0.1633], ["C", 0.1667, 0.3333, 0.1633], ["C", 0.3333, 0.6667, 0.1633], ["C", 0.3333, 0.1667, 0.1633], ["C", 0.5, 0.5, 0.1633], ["C", 0.6667, 0.8333, 0.1633], ["C", 0.5, 1.0, 0.1633], ["C", 0.6667, 0.3333, 0.1633], ["C", 0.8333, 0.6667, 0.1633], ["C", 0.8333, 0.1667, 0.1633], ["Si", 1.0, 0.5, 0.2011], ["Si", 0.1667, 0.8333, 0.2011], ["Si", 0.0, 0.0, 0.2011], ["Si", 0.1667, 0.3333, 0.2011], ["Si", 0.3333, 0.6667, 0.2011], ["Si", 0.3333, 0.1667, 0.2011], ["Si", 0.5, 0.5, 0.2011], ["Si", 0.6667, 0.8333, 0.2011], ["Si", 0.5, 1.0, 0.2011], ["Si", 0.6667, 0.3333, 0.2011], ["Si", 0.8333, 0.6667, 0.2011], ["Si", 0.8333, 0.1667, 0.2011], ["C", 0.1667, 0.6667, 0.2137], ["C", 0.3333, 0.0, 0.2137], ["C", 0.1667, 0.1667, 0.2137], ["C", 0.3333, 0.5, 0.2137], ["C", 0.5, 0.8333, 0.2137], ["C", 0.5, 0.3333, 0.2137], ["C", 0.6667, 0.6667, 0.2137], ["C", 0.8333, 0.0, 0.2137], ["C", 0.6667, 0.1667, 0.2137], ["C", 0.8333, 0.5, 0.2137], ["C", 0.0, 0.8333, 0.2137], ["C", 0.0, 0.3333, 0.2137], ["H", 0.1667, 0.6667, 0.2351], ["H", 0.3333, 0.0, 0.2351], ["H", 0.1667, 0.1667, 0.2351], ["H", 0.3333, 0.5, 0.2351], ["H", 0.5, 0.8333, 0.2351], ["H", 0.5, 0.3333, 0.2351], ["H", 0.6667, 0.6667, 0.2351], ["H", 0.8333, 0.0, 0.2351], ["H", 0.6667, 0.1667, 0.2351], ["H", 0.8333, 0.5, 0.2351], ["H", 0.0, 0.8333, 0.2351], ["H", 0.0, 0.3333, 0.2351], ["O", 0.6389, 0.2388, 0.6832], ["O", 0.1722, 0.9763, 0.9231], ["Ga", 0.5377, 0.8461, 0.8648], ["Nb", 0.8525, 0.9944, 0.6074], ["O", 0.1567, 0.3269, 0.7451], ["Ga", 0.1504, 0.3075, 0.9319], ["O", 0.5615, 0.9534, 0.7859], ["O", 0.1965, 0.2802, 0.6868], ["O", 0.5959, 0.2566, 0.8686], ["O", 0.9544, 0.3714, 0.713], ["O", 0.6324, 0.0035, 0.8873], ["Nb", 0.2791, 0.8948, 0.657], ["O", 0.1456, 0.5266, 0.6236], ["O", 0.655, 0.3186, 0.5801], ["O", 0.5151, 0.425, 0.6847], ["O", 0.8211, 0.1385, 0.967], ["O", 0.9766, 0.9974, 0.5797], ["O", 0.6848, 0.5018, 0.6251], ["O", 0.4777, 0.9991, 0.9676], ["Nb", 0.1036, 0.4011, 0.7745], ["O", 0.4449, 0.9499, 0.6765], ["O", 0.8373, 0.6694, 0.9679], ["O", 0.969, 0.66, 0.925], ["O", 0.4396, 0.892, 0.8399], ["O", 0.2081, 0.558, 0.6995], ["Ga", 0.6802, 0.1778, 0.6032], ["O", 0.3567, 0.9, 0.7318], ["Ga", 0.1349, 0.3696, 0.7114], ["Nb", 0.6107, 0.6553, 0.8192], ["Nb", 0.7273, 0.2056, 0.8849], ["O", 0.2656, 0.8879, 0.7873], ["O", 0.5169, 0.4726, 0.8684], ["O", 0.8407, 0.6682, 0.5806], ["Ga", 0.2315, 0.7736, 0.7592], ["O", 0.3521, 0.8553, 0.9213], ["O", 0.2102, 0.5987, 0.7697], ["O", 0.2077, 0.5009, 0.9189], ["Nb", 0.6875, 0.4151, 0.6945], ["Nb", 0.4467, 0.9753, 0.807], ["O", 0.4833, 0.1818, 0.9241], ["O", 0.6707, 0.0002, 0.619], ["O", 0.3502, 0.1755, 0.9667], ["Nb", 0.3582, 0.0132, 0.9403], ["O", 0.3871, 0.3197, 0.637], ["Ga", 0.8536, 0.6802, 0.6168], ["Ga", 0.6683, 0.6704, 0.9464], ["O", 0.9074, 0.3371, 0.7693], ["O", 0.4069, 0.6832, 0.8845], ["Nb", 0.0084, 0.8369, 0.94], ["O", 0.071, 0.6831, 0.7347], ["Ga", 0.3581, 0.0149, 0.5966], ["O", 0.1946, 0.8428, 0.5799], ["O", 0.8769, 0.5464, 0.6833], ["O", 0.1484, 0.7609, 0.6794], ["Nb", 0.356, 0.6811, 0.9288], ["Nb", 0.5014, 0.8098, 0.6063], ["Ga", 0.2685, 0.3809, 0.8306], ["O", 0.349, 0.688, 0.5801], ["Nb", 0.3438, 0.2561, 0.6747], ["O", 0.6587, 0.4966, 0.8227], ["Ga", 0.1277, 0.6708, 0.6035], ["O", 0.8131, 0.3387, 0.9164], ["O", 0.3403, 0.8578, 0.6219], ["O", 0.86, 0.2568, 0.8615], ["O", 0.3435, 0.2591, 0.8327], ["O", 0.3397, 0.3489, 0.919], ["O", 0.4078, 0.5475, 0.8148], ["O", 0.6818, 0.8305, 0.9671], ["O", 0.9693, 0.4898, 0.9669], ["O", 0.3405, 0.1634, 0.5805], ["O", 0.4969, 0.4705, 0.5811], ["Ga", 0.8686, 0.0246, 0.9466], ["O", 0.6716, 0.3481, 0.9674], ["O", 0.5092, 0.0047, 0.5787], ["O", 0.2568, 0.0534, 0.6567], ["O", 0.1432, 0.3351, 0.5803], ["O", 0.6495, 0.1198, 0.7303], ["O", 0.8403, 0.841, 0.9283], ["O", 0.3367, 0.673, 0.9663], ["O", 0.9966, 0.9851, 0.9681], ["O", 0.515, 0.6547, 0.9251], ["O", 0.6653, 0.842, 0.5802], ["O", 0.6499, 0.7919, 0.8462], ["O", 0.0166, 0.5097, 0.5798], ["O", 0.6889, 0.7413, 0.7897], ["Nb", 0.5218, 0.3603, 0.609], ["Nb", 0.3869, 0.4895, 0.8882], ["O", 0.9862, 0.1535, 0.9214], ["O", 0.6662, 0.5027, 0.9287], ["O", 0.8354, 0.8414, 0.6262], ["O", 0.5082, 0.1658, 0.6187], ["O", 0.231, 0.3955, 0.8658], ["Nb", 0.8271, 0.4727, 0.9407], ["Ga", 0.8043, 0.2966, 0.7392], ["Ga", 0.4816, 0.3439, 0.9427], ["O", 0.5139, 0.5006, 0.9677], ["O", 0.5364, 0.1831, 0.8135], ["O", 0.0368, 0.7286, 0.6268], ["O", 0.8337, 0.1679, 0.5797], ["O", 0.1653, 0.8537, 0.9673], ["Nb", 0.536, 0.318, 0.8381], ["O", 0.7157, 0.4056, 0.7303], ["O", 0.8433, 0.3206, 0.6204], ["O", 0.1747, 0.3363, 0.9673], ["Nb", 0.0209, 0.352, 0.6082], ["Nb", 0.0538, 0.5924, 0.7035], ["Nb", 0.4808, 0.0502, 0.7112], ["O", 0.5003, 0.6895, 0.6285], ["O", 0.9863, 0.1668, 0.6241], ["O", 0.3796, 0.1532, 0.7043], ["O", 0.1233, 0.3275, 0.8059]]}, "definitions": "The barrier for holes is the channel's valence edge less the insulator's, and that for electrons is the insulator's conduction edge less the channel's. By our own rule, the glass's valence edge passes over one filled level for every 20 anions, which in oxides usually puts it 0.2 to 0.7 eV under the highest, and with nitrogen can put it further. Its conduction edge passes over up to as many empty levels that are spread over fewer than ten atoms.", "run_times": ["r²SCAN and HSE06 on the channel's crystal (8 atoms): 8 s on 16 vCPUs (Intel Xeon).", "melt, quench and vibrations of the glass with PET-MAD, 6 runs (105 atoms): 1,709 to 2,204 s each on 4 vCPUs (AMD EPYC, Intel Xeon).", "r²SCAN relaxation of the glass in the DFT code, 6 runs (105 atoms): 209 to 713 s each on 16 vCPUs (AMD EPYC).", "levels of the glass in the DFT code, once with HSE06 and twice with dielectric-dependent PBE0, 6 runs (105 atoms): 362 to 730 s each on 16 vCPUs (AMD EPYC, Intel Xeon).", "melt and quench of the insulator on the channel with PET-MAD, 10 runs (279 atoms): 1,047 to 1,952 s each on 16 vCPUs (AMD EPYC, Intel Xeon).", "r²SCAN relaxation of the stack in the DFT code, 10 runs (375 atoms): 314 to 676 s each on 16 vCPUs (AMD EPYC, Intel Xeon)."]}